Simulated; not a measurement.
{"formula": "Ru2Si3", "space_group": "Pbcn", "property": "lattice thermal conductivity", "of": {"temperature_K": 300}, "method": {"name": "the phonons' Boltzmann equation with three-phonon, four-phonon and isotope scattering, and wave-like tunnelling between branches, on forces from r²SCAN", "program": "The DFT code, phono3py 4.13 and FourPhonon 1.3, with our own scripts for the force constants", "known_error": "Our test against measurement left out runs that failed such a check."}, "notes": ["An element's sites are numbered in the order in which the structure lists them.", "Wavevectors q are in the reciprocal axes of the conventional cell.", "The remaining notes are on the crystal's structure and ground state.", "In an intermetallic compound, boride, carbide or silicide of a transition metal, the gap in r²SCAN can be too wide as well as too narrow."], "caution": "Some of these results are doubtful; see the notes after them.", "values": {"conductivity_W_per_m_K": null}, "structure": {"cell": {"a": 11.084, "b": 8.946, "c": 5.536}, "sites": [["Ru", "4c", 0, 0.0399, 0.25], ["Ru", "4c", 0, 0.5761, 0.25], ["Ru", "8d", 0.2456, 0.1877, 0.2372], ["Si", "8d", 0.0739, 0.2062, 0.9428], ["Si", "8d", 0.1328, 0.3972, 0.3964], ["Si", "8d", 0.1792, 0.0631, 0.5869]], "relaxed_in": "r²SCAN", "starting_structure": "a calculated one from the Materials Project"}, "ground_state": {"method": "r²SCAN", "program": "dft", "energy_above_hull_meV_per_atom": 0, "magnetic_order": "none"}, "notes_on_the_results": {"notes": ["The conductivity isn't settled, since the mesh of phonons is too coarse for it.", "The solution itself came to 2.92 W/(m K), as a mean over directions. That and the figures below may be far off, and count as no values. The force constants were fitted to the forces in 36 randomly displaced supercells, with Born charges found by perturbation theory with r²SCAN.", "By direction, the solution came to 2.64 W/(m K) along a, 2.27 along b and 3.86 along c.", "The heat capacity is 2.57 MJ/(m³ K). In displacements as large as classical thermal motion's, the cubic forces are 12% of the harmonic ones. The strongest bonds set that figure, which says little of a loosely held atom. Over all the modes, most of which carry little heat, the phonons' widths are on average 2.6% of their frequencies. Four-phonon collisions make 19% of the scattering of those that carry the heat.", "Half of the heat is carried by phonons below 67 cm⁻¹, and nine tenths below 205, in a spectrum that reaches 513 and whose widest gap runs from 381 to 410. Half is carried by free paths of over 25 nm, in modes that hold 0.39% of the heat capacity. Half is carried by phonons that are faster than 3.7 km/s, and half by those that live longer than 5.8 ps. These medians follow whichever modes still carry the heat, so more scattering can raise them.", "By frequency, 22% of the heat is carried below 50 cm⁻¹, and from there, in steps of 25 cm⁻¹, the shares are 31, 6, 9, 13, 5, 3, 3 and 3%, with 5% above 250. By branch, counted from the lowest at each wavevector, the first 6 carry 25, 17, 13, 0, 1 and 1%, and the other 114 together 44%.", "These are the 8 modes with the largest shares of the heat on this mesh of 105 wavevectors, each with its number of equivalent wavevectors, its frequency, speed and lifetime, and their joint share: branch 1 at q = (1/3, 0, 1/7), ×4, 55 cm⁻¹, 4.1 km/s, 25 ps, 8.8%; branch 2 at q = (0, 1/5, 1/7), ×4, 48 cm⁻¹, 4.0 km/s, 20 ps, 5.9%; branch 3 at q = (0, 0, 1/7), ×2, 64 cm⁻¹, 7.2 km/s, 10 ps, 5.8%; branch 1 at q = (1/3, 0, 0), ×2, 39 cm⁻¹, 3.7 km/s, 20 ps, 3.9%; branch 1 at q = (0, 0, 1/7), ×2, 33 cm⁻¹, 3.6 km/s, 26 ps, 3.8%; branch 3 at q = (0, 1/5, 0), ×2, 56 cm⁻¹, 7.2 km/s, 7.5 ps, 3.5%; branch 2 at q = (1/3, 1/5, 0), ×4, 50 cm⁻¹, 3.9 km/s, 9.7 ps, 3.1%; branch 3 at q = (1/3, 0, 0), ×2, 68 cm⁻¹, 4.4 km/s, 9.2 ps, 2.6%. The modes nearest Γ also stand for the longer waves that the mesh misses, so their shares, and those of the lowest frequencies, depend on the mesh. The four-phonon rates are sampled at random, so the lifetime and share of a mode that is scattered mostly that way can be far off.", "It would be 39% higher without four-phonon scattering, 3% higher with one isotope of each element, and the same by relaxation times, which treat every collision as resisting the flow. The rise without four-phonon scattering is more than those collisions' share suggests, partly since it rests on modes with little other scattering, which are sampled coarsely. Tunnelling between modes gives 20% of it, or 0.58 W/(m K), which is left out of the shares of the heat above. Our own correction for the longest sound waves, which phono3py's mesh samples poorly, gives 16% of the conductivity. In grains of 100 nm, whose walls scatter every phonon, it is 2.30 W/(m K), or 79% as much. Of the heat in those grains, tunnelling aside, half is carried below 110 cm⁻¹ and nine tenths below 229, and the lowest three branches carry 42%. With the bulk crystal's tunnelling, the conductivity within such a grain is 2.07 W/(m K) along a, 1.91 along b and 2.92 along c. Tunnelling isn't calculated again for the mean values without four-phonon scattering, with one isotope of each element and in grains, but is held at 0.58 W/(m K).", "By the fitted force constants, the lowest optical mode at Γ is 69 cm⁻¹, with 85% of its kinetic energy on Si (76% on Si2) and 15% on Ru (14% on Ru3); and the lowest mode of the waves that double the cell, at q = (1/2, 0, 0), is 57 cm⁻¹, moving the atoms mostly along c, with 70% of its kinetic energy on Ru (34% on Ru3 and 19% on Ru1) and 30% on Si (11% on Si2 and 10% on Si1).", "A separate calculation of its harmonic spectrum, by frozen waves, found no imaginary mode at its own wavevectors.", "The remaining notes are on the crystal's structure and ground state.", "Learned potentials relaxed some other structures of this formula and put them higher, and DFT didn't calculate them, so one may still be lower."]}, "run_times": {"this_property": ["Drawing of randomly displaced supercells: 3 s on 4 vCPUs (AMD EPYC).", "r²SCAN single point, 40 runs: from 23 s (160 atoms, 3 k-points) to 2.1 min (200 atoms, 2×2×2 k-mesh) on 16 vCPUs (AMD EPYC), summing to 34 min.", "r²SCAN DFPT permittivity and Born charges with their ground state (40 atoms, 90 k-points, further k-points of its own for the field's response): 7.2 min on 16 vCPUs (AMD EPYC).", "phono3py and FourPhonon, phonon Boltzmann transport with three-phonon scattering and randomly sampled four-phonon processes, after a fit of force constants to given forces (40 atoms, 105 three-phonon q-points): 8.2 min on 16 vCPUs (AMD EPYC).", "Together these used 13 vCPU-hours."]}}